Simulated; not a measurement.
{"formula": "Zn2GaV3O11", "space_group": "P-1", "property": "orbital make-up of the electronic states", "method": {"name": "r²SCAN, with Löwdin's projections of the states", "program": "our DFT code", "known_error": "In our tests on 61 crystals, our DFT code and VASP agreed within 0.05 eV on a centre and 1 point on a share nine times in ten, but another choice of orbitals often changes a share by 10 to 60% of itself, and typically moves a centre by 0.1 eV, or by 0.3 for an early metal's d and 0.7 for a metal's p."}, "notes": ["Our DFT code projects the states on free atoms' orbitals, made orthogonal by Löwdin's method, and our own script averages over energy, so counts and shares are approximate.", "A shell's centre is the mean energy of the middle 80% of its filled states, over all its element's atoms, and its marks are the means around their 10% and 90% points. Its count includes its share of the bonds, so a formally empty shell has one too.", "What a shell has below the lowest energy that is counted, as in the 2s bands of N, O and F, is left out, so its count can be short.", "In our tests against measurement (in arXiv:1505.05245 and arXiv:2007.11150), r²SCAN put the d states of Zn and Cd 1.6 to 3.2 eV too high.", "Energies are from the valence-band top, and states are counted down to −12 eV, or −17 for Zn 3d and Ga 4s. A shell may have gaps between its marks, so its centre is a mean and needn't be a level. Weight in a distant band can pull a mark far out, and the centre too.", "The shares of the highest filled and the lowest empty state are means over any states that are degenerate with them. Those within 0.3 eV can differ, since a flatter band nearby can outweigh that state.", "The rest of the states lies in shells that aren't named, such as most elements' outer s, or in no orbital, as between the atoms. Most metals' empty p shells aren't projected on, so their neighbours' counts and shares take in part of that weight.", "The remaining notes are on the crystal's structure and ground state.", "In our tests on thirteen oxides of pentavalent V, the gap in r²SCAN was from 13% narrower than the measured one to 30% wider, and more often wider."], "values": {"filled_shells": {"Zn 3d": {"electrons_per_atom": 9.9, "centre_eV": -4.06, "lower_mark_eV": -5.0, "upper_mark_eV": -1.8}, "Ga 4s": {"electrons_per_atom": 0.5, "centre_eV": -6.19, "lower_mark_eV": -6.4, "upper_mark_eV": -3.9}, "Ga 4p": {"electrons_per_atom": 0.7, "centre_eV": -4.2, "lower_mark_eV": -5.2, "upper_mark_eV": -1.9}, "V 3d": {"electrons_per_atom": 2.9, "centre_eV": -3.3, "lower_mark_eV": -5.1, "upper_mark_eV": -1.5}, "O 2p": {"electrons_per_atom": 4.9, "centre_eV": -2.48, "lower_mark_eV": -4.9, "upper_mark_eV": -0.5}}, "shares_within_0.3_eV_of_the_valence_band_top_percent": {"O 2p": 85, "Zn 3d": 11, "V 3d": 2, "the rest": 2}, "shares_within_0.3_eV_of_the_conduction_band_bottom_percent": {"V 3d": 74, "O 2p": 20, "Ga 4s": 1, "the rest": 5}, "shares_of_the_highest_filled_state_percent": {"O 2p": 82, "Zn 3d": 14, "V 3d": 2, "the rest": 2}, "shares_of_the_lowest_empty_state_percent": {"V 3d": 71, "O 2p": 18, "Ga 4s": 2, "the rest": 7}}, "structure": {"cell": {"a": 6.455, "b": 6.799, "c": 9.845, "alpha": 97.83, "beta": 101.73, "gamma": 101.36}, "sites": [["Zn", "2i", 0.1779, 0.3785, 0.3367], ["Zn", "2i", 0.2147, 0.9953, 0.7221], ["Ga", "2i", 0.3108, 0.3241, 0.9974], ["V", "2i", 0.2447, 0.8223, 0.0252], ["V", "2i", 0.3017, 0.9256, 0.3861], ["V", "2i", 0.3248, 0.5148, 0.7125], ["O", "2i", 0.0182, 0.288, 0.0039], ["O", "2i", 0.1103, 0.0661, 0.3525], ["O", "2i", 0.1527, 0.6823, 0.7245], ["O", "2i", 0.1875, 0.6837, 0.3589], ["O", "2i", 0.255, 0.3001, 0.7864], ["O", "2i", 0.284, 0.0297, 0.9401], ["O", "2i", 0.3057, 0.432, 0.5453], ["O", "2i", 0.3469, 0.922, 0.1951], ["O", "2i", 0.3759, 0.6227, 0.9884], ["O", "2i", 0.3868, 0.9918, 0.5794], ["O", "2i", 0.3931, 0.3709, 0.2111]], "relaxed_in": "r²SCAN", "starting_structure": "a calculated one from the Materials Project"}, "ground_state": {"method": "r²SCAN", "program": "our DFT code", "energy_above_hull_meV_per_atom": 2, "magnetic_order": "none"}, "run_times": {"this_property": ["Our DFT code, r²SCAN single point with density of states (34 atoms, 48 k-points, 486-point k-mesh for the density of states): 1.8 min on 16 vCPUs (AMD EPYC)."]}}